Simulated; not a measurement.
{"formula": "KTl2WCl8", "space_group": "P2/m", "property": "effective masses", "method": {"name": "r²SCAN+U+rVV10 without spin–orbit coupling or phonons, as the bare bands' conductivity masses, averaged over each edge's carriers at 300 K", "program": "The DFT code and BoltzTraP2 26.3.1", "known_error": "We have no test on magnets, whose masses depend strongly on the functional and the U."}, "notes": ["A carrier's mass is the harmonic mean over directions.", "The distance to the next band is the least at one k-point, among the states within 0.1 eV of the edge.", "Spin–orbit coupling on its heavy atoms can change the masses markedly.", "The moments are held in their order, which a real crystal may have lost at 300 K. Another order, even of nearly the same energy, can halve or double a heavy mass.", "These masses can depend strongly on the U, and with the same U two codes differed by a quarter in one of our tests. Real carriers in such a crystal may hop as small polarons, which are left out.", "The remaining notes are on the crystal's structure and ground state.", "The magnetic orders were compared without spin–orbit coupling, which is strong on W, and can change which is lowest.", "r²SCAN+U+rVV10 can choose the wrong magnetic order, or give one to a crystal that really has none."], "caution": "The crystal's structure or ground state is in some doubt; see the notes after the results.", "values": {"electron_mass_mₑ": 2.6, "electron_masses_by_direction_mₑ": {"at 7° from a": 1.3, "at 7° from the normal to the ab plane": 4.8, "along b": 6.0}, "electron_density_of_states_mass_mₑ": 3.8, "effective_density_of_conduction_states_at_300_K_per_cm3": 1.9e+20, "distance_to_the_next_conduction_band_of_its_spin_eV": 0.15, "hole_mass_mₑ": 1.1, "hole_masses_by_direction_mₑ": {"at 4° from c": 0.58, "along b": 1.1, "at 4° from the normal to the bc plane": 6.0}, "hole_density_of_states_mass_mₑ": 1.6, "effective_density_of_valence_states_at_300_K_per_cm3": 5.3e+19, "distance_to_the_next_valence_band_of_its_spin_eV": 0.11}, "structure": {"cell": {"a": 5.759, "b": 8.989, "c": 7.638, "beta": 114.24}, "sites": [["K", "1a", 0, 0, 0], ["Tl", "2k", 0, 0.2372, 0.5], ["W", "1b", 0, 0.5, 0], ["Cl", "2m", 0.2981, 0, 0.7376], ["Cl", "2n", 0.2326, 0.5, 0.8185], ["Cl", "4o", 0.2636, 0.3117, 0.2044]], "relaxed_in": "r²SCAN+U+rVV10 (U = 3 eV on W)", "starting_structure": "a calculated one from the Alexandria database"}, "ground_state": {"method": "r²SCAN+U+rVV10", "program": "dft", "energy_above_hull_meV_per_atom": 99, "magnetic_order": "antiferromagnetic"}, "notes_on_the_results": {"notes": ["The magnetic cell is twice as large as the crystal's primitive cell. That folds the bands, so the next band can be the same one, brought from another wavevector.", "The remaining notes are on the crystal's structure and ground state.", "The crystal's strongest bonds, judged by their lengths, formed layers before its relaxation, and now form a three-dimensional network.", "The gap in r²SCAN+U+rVV10 may be too narrow, but a U on Mo or W can also open a gap in a crystal that is really a metal."]}, "run_times": {"this_property": ["r²SCAN+U+rVV10 single point with band energies, 6 runs (24 atoms, 60 k-points, spin-polarised): from 25 s (bands at 26 k-points) to 3.7 min (bands at 261 k-points) on 16 vCPUs, summing to 10 min.", "BoltzTraP2, band interpolation and Boltzmann transport (24 atoms, 10 bands, 567 irreducible k-points): 10 s on 4 vCPUs (AMD EPYC).", "Together these used 2.8 vCPU-hours."]}}